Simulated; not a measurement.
{"formula": "InSbO4", "space_group": "P2_1/c", "property": "orbital make-up of the electronic states", "method": {"name": "r²SCAN, with Löwdin's projections of the states", "program": "our DFT code", "known_error": "In our tests on 61 crystals, our DFT code and VASP agreed within 0.05 eV on a centre and 1 point on a share nine times in ten, but another choice of orbitals often changes a share by 10 to 60% of itself, and typically moves a centre by 0.1 eV, or by 0.3 for an early metal's d and 0.7 for a metal's p."}, "notes": ["Our DFT code projects the states on free atoms' orbitals, made orthogonal by Löwdin's method, and our own script averages over energy, so counts and shares are approximate.", "A shell's centre is the mean energy of the middle 80% of its filled states, over all its element's atoms, and its marks are the means around their 10% and 90% points. Its count includes its share of the bonds, so a formally empty shell has one too.", "What a shell has below the lowest energy that is counted, as in the 2s bands of N, O and F, is left out, so its count can be short.", "Energies are from the valence-band top, and states are counted down to −12 eV, or −17 for In 5s and Sb 5s. A shell may have gaps between its marks, so its centre is a mean and needn't be a level. Weight in a distant band can pull a mark far out, and the centre too.", "The shares of the highest filled and the lowest empty state are means over any states that are degenerate with them. Those within 0.3 eV can differ, since a flatter band nearby can outweigh that state.", "The rest of the states lies in shells that aren't named, such as most elements' outer s, or in no orbital, as between the atoms.", "These states are calculated without spin–orbit coupling, which would split In 5p and Sb 5p.", "The remaining notes are on the crystal's structure and ground state.", "The gap of an oxide of Zn, Cd, In or tetravalent Sn in r²SCAN is often half the real one."], "values": {"filled_shells": {"In 5s": {"electrons_per_atom": 0.5, "centre_eV": -5.04, "lower_mark_eV": -6.9, "upper_mark_eV": -3.2}, "In 5p": {"electrons_per_atom": 0.7, "centre_eV": -3.27, "lower_mark_eV": -5.1, "upper_mark_eV": -1.7}, "Sb 5s": {"electrons_per_atom": 0.7, "centre_eV": -8.17, "lower_mark_eV": -9.6, "upper_mark_eV": -5.5}, "Sb 5p": {"electrons_per_atom": 1.1, "centre_eV": -4.66, "lower_mark_eV": -6.6, "upper_mark_eV": -2.7}, "O 2p": {"electrons_per_atom": 5.0, "centre_eV": -2.4, "lower_mark_eV": -5.8, "upper_mark_eV": -0.6}}, "shares_within_0.3_eV_of_the_valence_band_top_percent": {"O 2p": 98, "the rest": 1}, "shares_within_0.3_eV_of_the_conduction_band_bottom_percent": {"Sb 5s": 30, "In 5s": 29, "O 2p": 14, "In 5p": 1, "the rest": 26}, "shares_of_the_highest_filled_state_percent": {"O 2p": 99, "the rest": 1}, "shares_of_the_lowest_empty_state_percent": {"In 5s": 32, "Sb 5s": 31, "O 2p": 9, "the rest": 28}}, "structure": {"cell": {"a": 5.754, "b": 4.802, "c": 5.691, "beta": 111.22}, "sites": [["In", "2a", 0, 0, 0], ["Sb", "2d", 0.5, 0, 0.5], ["O", "4e", 0.1712, 0.1714, 0.3686], ["O", "4e", 0.3631, 0.7141, 0.6737]], "relaxed_in": "r²SCAN", "starting_structure": "a calculated one from the Alexandria database"}, "ground_state": {"method": "r²SCAN", "program": "our DFT code", "energy_above_hull_meV_per_atom": 0, "magnetic_order": "none"}, "run_times": {"this_property": ["Our DFT code, r²SCAN single point with density of states (12 atoms, 5×5×5 k-mesh, 1,452-point k-mesh for the density of states): 23 s on 16 vCPUs (AMD EPYC)."]}}